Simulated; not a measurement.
{"material": "amorphous SiO₂/largely crystalline HfO₂ with an oxide layer of 50% P and 50% Yb, at 3.6×10¹⁴ cations/cm²", "family": "thinner and thicker dipole layers between amorphous silica and largely crystalline hafnia", "design": {"dopant": "P", "codopant": "Yb", "share": 50, "cations": 4}, "added_cations_1e14_per_cm2": {"P": 1.81, "Yb": 1.81}, "method": "Learned potentials made this structure. NEP89 quenched the two films, and PET-MAD relaxed them, and then, with every mass set to 25 u, melted the middle of the stack at 5000 K, held it at 3200 K for 4.5 ps, cooled it to 1400 K in 9 ps and then to 100 K, and relaxed it. r²SCAN in VASP at 420 eV (PAW, Γ point, dipole correction) then relaxed it for up to 12 steps, towards 0.12 eV/Å. Atoms tagged 0 stayed where the potentials put them, and those tagged 2 moved as one body. A threshold shift is the vacuum step of a blank, which is the same stack with a layer of HfO₂, less this stack's. The learned potential is poor for open 4f shells, so it melted Lu in place of Yb, and only the DFT relaxation tells the two apart. There Yb is trivalent, with its 4f electrons held in the core, so their levels are left out of the gap. In trials with P alone, at eight cations a cell, no chain of bonds joined the silica to the hafnia in 3 of 16 cells. The shift of such a cell is that of two separate faces with the oxide between them, and not of a bonded gate stack. Our DFT code has no PAW file of Eu, Gd or Yb with 4f in the core, so VASP calculated these cells. The undoped ones are our DFT code's. The blank's layer has as many cations as this one. What HSE06 adds to the blank is taken from a blank with eight. No cell was tested for whether bonds still join the silica to the hafnia.", "check_against_measurements": "At this dose the method failed its check. With La, Al and Y, mean shifts from the blank were 0.165 V off, where predicting no shift gives 0.166, though the three came out in the measured order. From the stack with no layer, which wasn't the check's zero, they were 0.05 V off. The measured values were interpolated or scaled from other doses, and the other elements and quantities are unchecked at this one. No measured shift was compared for P. No measured shift was compared for Yb.", "limits": "There is no silicon channel, gate metal or fixed charge, and the layer was put at the interface by hand. The potentials have no explicit long-range electrostatics. PET-MAD's energies favour large dipoles more than r²SCAN's do, so it probably exaggerates differences between layers. The slab's free faces can set its gap. The melt's height is fixed by an assumed volume for each oxide, which the added thickness mostly repeats.", "note": "This is one small glass. Its step scatters from glass to glass by 0.6 to 1.2 V, depending on the layer, so only the mean of many is a prediction. A state's shares are of its weight inside VASP's PAW spheres, and another division would give other shares.", "zero_of_the_shifts": "The blank only adds HfO₂ to HfO₂, which should shift nothing, yet its vacuum step lies 0.21 ± 0.05 V from that of the stack with no layer, for an unknown cause. So the zero of these shifts is unsure by about that much, and those from the blank were mostly more negative than the measured ones. This layer's mean shift is negative from the blank and positive from the stack with no layer, so the calculation doesn't show which way it moves a threshold.", "threshold_shift_of_all_cells_V": {"mean": -0.205, "standard_error": 0.078, "cells": 126, "mean_from_the_stack_with_no_layer": 0.014}, "r2SCAN": {"vacuum_step_hafnia_less_silica_eV": 0.786, "slab_gap_eV": 3.46, "highest_filled_state_shares": {"O": 0.91, "Si": 0.0, "Hf": 0.09, "Yb": 0.0, "P": 0.0}, "lowest_empty_state_shares": {"O": 0.48, "Si": 0.33, "Hf": 0.05, "Yb": 0.13, "P": 0.01}, "threshold_shift_V": -1.708, "largest_force_left_eV_per_angstrom": 0.127, "dopants": {"P": {"effective_coordination_number": 3.96, "oxygen_bond_angstrom": 1.534, "share_of_its_oxygens_on_Si": 0.12, "share_of_its_oxygens_on_Hf": 0.75}, "Yb": {"effective_coordination_number": 5.21, "oxygen_bond_angstrom": 2.199, "share_of_its_oxygens_on_Si": 0.38, "share_of_its_oxygens_on_Hf": 0.75}}, "Si_O_Si_bridges": 44, "oxygens_on_one_Si": 8, "O_O_bonds": 0}, "structure_from_the_learned_potentials": {"cell_angstrom": [10.5, 10.5, 29.0], "elements": "O O Si Si Si O O O Si O O Si O O Si O Si O Si Si O O O O O Si O Si O O O O Si O Si Si O O Si O O O O Si O O O O O O Si O O Si O O O O O O Si O Si O Si Si O O O Si Si O O O O O O O Hf O O Hf O Hf O Hf Hf O Hf O Hf Hf O O Hf O O O Hf O O O O O O Hf O O Hf O O Hf O O Hf O Hf O Hf O Hf Hf Hf O Hf O Hf O O O Hf O O O O O O O O O Hf O O Hf Yb O Yb O P O O O O O O P", "tags": "111000111001100110111010000111100000001000100111101011110011111010111000221111211121221112211211222122211221112111112111122122111212121122111112111111111111", "positions_angstrom": [[4.881, 9.892, 11.32], [9.27, 1.223, 11.118], [0.964, 6.822, 11.421], [5.177, 0.056, 7.218], [10.236, 8.836, 7.604], [8.065, 0.122, 8.917], [2.941, 3.524, 12.908], [1.898, 0.08, 11.08], [6.126, 0.095, 15.533], [1.141, 4.42, 7.997], [4.697, 5.555, 6.037], [1.445, 4.07, 13.019], [7.328, 1.197, 15.616], [2.021, 5.082, 5.632], [1.091, 3.98, 6.431], [1.889, 8.047, 11.916], [4.955, 9.353, 12.839], [6.965, 6.523, 7.18], [8.032, 0.366, 10.495], [4.863, 4.77, 9.855], [1.286, 6.338, 9.903], [5.476, 10.496, 8.781], [8.245, 7.143, 9.502], [4.266, 1.364, 6.818], [8.49, 2.088, 7.188], [3.159, 6.142, 6.163], [2.283, 10.496, 5.847], [5.156, 0.577, 10.264], [1.098, 5.524, 12.404], [0.96, 2.381, 10.17], [4.919, 6.132, 10.785], [9.384, 10.019, 6.808], [2.674, 8.983, 6.361], [4.204, 9.258, 6.938], [2.622, 1.268, 6.831], [8.585, 3.684, 6.844], [8.774, 4.814, 8.024], [2.877, 6.382, 7.75], [2.209, 1.28, 9.997], [6.706, 0.15, 6.611], [2.934, 7.616, 5.479], [1.292, 8.655, 7.192], [0.913, 10.088, 13.565], [8.154, 0.487, 7.339], [1.854, 2.555, 6.252], [8.244, 9.347, 11.045], [3.252, 4.578, 9.614], [5.808, 10.139, 13.968], [5.957, 3.794, 10.604], [9.471, 7.399, 7.411], [7.365, 4.042, 11.421], [7.084, 4.106, 6.253], [5.612, 7.868, 12.654], [10.074, 2.625, 11.04], [6.618, 1.101, 10.8], [5.653, 6.964, 15.363], [10.009, 3.853, 5.998], [5.543, 4.683, 8.401], [3.37, 9.561, 13.28], [9.989, 7.46, 11.352], [9.185, 8.294, 10.222], [7.221, 5.625, 11.924], [1.952, 9.608, 12.403], [2.164, 1.002, 8.39], [5.761, 6.344, 12.155], [2.068, 5.464, 8.813], [0.294, 2.96, 12.494], [3.834, 1.565, 10.257], [8.892, 3.754, 10.75], [8.352, 6.4, 8.043], [6.032, 5.204, 6.927], [10.206, 9.215, 9.184], [9.386, 3.285, 21.876], [1.881, 10.146, 21.258], [7.733, 9.074, 19.986], [6.979, 7.056, 18.184], [9.608, 10.268, 17.916], [1.26, 3.805, 14.641], [3.323, 8.546, 21.706], [9.988, 6.205, 15.409], [7.676, 4.415, 19.946], [7.917, 9.143, 18.06], [9.965, 8.629, 23.521], [5.903, 3.642, 20.65], [1.911, 1.551, 23.183], [3.092, 1.509, 21.52], [2.076, 9.738, 15.567], [4.97, 5.6, 20.713], [7.112, 2.922, 14.542], [4.14, 3.328, 21.672], [8.698, 1.366, 21.672], [0.582, 10.489, 19.496], [9.614, 1.596, 19.747], [6.822, 4.702, 22.417], [6.044, 10.401, 20.469], [3.36, 8.344, 15.744], [9.777, 6.979, 21.635], [7.224, 7.692, 23.448], [5.948, 6.566, 22.496], [1.085, 6.449, 17.273], [9.892, 10.121, 21.381], [1.516, 3.501, 21.383], [1.992, 8.597, 23.336], [6.837, 1.897, 20.953], [2.258, 1.245, 14.986], [0.638, 6.872, 23.096], [1.735, 6.761, 21.398], [2.121, 1.417, 19.535], [5.454, 7.242, 19.575], [2.598, 5.086, 19.415], [1.904, 4.976, 23.406], [3.36, 2.904, 14.858], [4.726, 0.176, 16.414], [9.097, 3.164, 14.592], [8.81, 1.696, 17.934], [7.204, 0.606, 18.398], [8.731, 5.189, 21.637], [9.287, 7.466, 17.412], [3.503, 1.164, 18.053], [3.183, 2.902, 17.027], [1.281, 6.755, 19.394], [3.035, 5.122, 21.697], [0.523, 3.334, 23.077], [4.454, 6.599, 17.81], [8.394, 8.489, 22.043], [9.907, 1.369, 23.364], [4.983, 8.286, 16.793], [10.01, 5.651, 19.526], [2.111, 10.325, 17.486], [7.391, 10.282, 22.04], [3.804, 4.693, 17.92], [9.928, 5.16, 23.417], [5.281, 3.809, 18.725], [5.408, 8.337, 21.259], [7.371, 6.787, 20.973], [3.316, 7.796, 19.849], [3.953, 6.712, 22.758], [4.319, 10.47, 21.944], [0.638, 8.558, 19.314], [5.409, 9.124, 18.652], [8.345, 5.569, 18.508], [4.635, 1.213, 19.683], [8.591, 3.878, 17.46], [0.699, 10.219, 22.97], [10.162, 4.152, 16.05], [0.48, 8.511, 15.847], [0.168, 1.624, 14.444], [4.128, 4.89, 15.626], [5.371, 5.55, 14.965], [5.158, 2.342, 14.583], [6.784, 9.232, 16.228], [5.102, 5.478, 13.425], [10.309, 1.957, 16.516], [6.613, 4.722, 15.309], [7.259, 3.015, 12.631], [10.482, 7.2, 16.449]]}, "structure_after_r2SCAN": {"cell_angstrom": [10.5, 10.5, 29.0], "elements": "O O Si Si Si O O O Si O O Si O O Si O Si O Si Si O O O O O Si O Si O O O O Si O Si Si O O Si O O O O Si O O O O O O Si O O Si O O O O O O Si O Si O Si Si O O O Si Si O O O O O O O Hf O O Hf O Hf O Hf Hf O Hf O Hf Hf O O Hf O O O Hf O O O O O O Hf O O Hf O O Hf O O Hf O Hf O Hf O Hf Hf Hf O Hf O Hf O O O Hf O O O O O O O O O Hf O O Hf Yb O Yb O P O O O O O O P", "tags": "111000111001100110111010000111100000001000100111101011110011111010111000221111211121221112211211222122211221112111112111122122111212121122111112111111111111", "positions_angstrom": [[4.855, 9.911, 11.299], [9.264, 1.226, 11.116], [0.955, 6.815, 11.407], [5.177, 0.056, 7.218], [10.236, 8.836, 7.604], [8.065, 0.122, 8.917], [2.932, 3.467, 12.834], [1.9, 0.092, 11.058], [6.12, 0.103, 15.499], [1.141, 4.42, 7.997], [4.697, 5.555, 6.037], [1.455, 4.059, 12.992], [7.349, 1.182, 15.58], [2.021, 5.082, 5.632], [1.091, 3.98, 6.431], [1.88, 8.052, 11.855], [4.934, 9.356, 12.814], [6.965, 6.523, 7.18], [8.025, 0.371, 10.499], [4.852, 4.76, 9.851], [1.273, 6.338, 9.883], [5.476, 10.496, 8.781], [8.23, 7.156, 9.488], [4.266, 1.364, 6.818], [8.49, 2.088, 7.188], [3.159, 6.142, 6.163], [2.283, 10.496, 5.847], [5.147, 0.596, 10.26], [1.125, 5.522, 12.378], [0.943, 2.384, 10.146], [4.917, 6.15, 10.719], [9.384, 10.019, 6.808], [2.674, 8.983, 6.361], [4.204, 9.258, 6.938], [2.622, 1.268, 6.831], [8.585, 3.684, 6.844], [8.774, 4.814, 8.024], [2.877, 6.382, 7.75], [2.206, 1.299, 9.995], [6.706, 0.15, 6.611], [2.934, 7.616, 5.479], [1.292, 8.655, 7.192], [0.86, 10.058, 13.5], [8.154, 0.487, 7.339], [1.854, 2.555, 6.252], [8.239, 9.352, 11.041], [3.241, 4.563, 9.598], [5.787, 10.148, 13.931], [5.937, 3.787, 10.608], [9.471, 7.399, 7.411], [7.353, 4.048, 11.421], [7.084, 4.106, 6.253], [5.592, 7.878, 12.59], [10.059, 2.636, 11.024], [6.613, 1.112, 10.79], [5.566, 6.959, 15.226], [10.009, 3.853, 5.998], [5.543, 4.683, 8.401], [3.343, 9.545, 13.241], [9.974, 7.441, 11.34], [9.176, 8.295, 10.225], [7.213, 5.642, 11.873], [1.93, 9.602, 12.366], [2.164, 1.002, 8.39], [5.75, 6.359, 12.098], [2.068, 5.464, 8.813], [0.275, 2.983, 12.465], [3.832, 1.593, 10.232], [8.864, 3.745, 10.714], [8.352, 6.4, 8.043], [6.032, 5.204, 6.927], [10.206, 9.215, 9.184], [9.366, 3.204, 21.728], [1.86, 10.065, 21.11], [7.725, 8.968, 19.861], [6.928, 6.982, 18.034], [9.579, 10.202, 17.786], [1.292, 3.794, 14.607], [3.303, 8.465, 21.558], [9.887, 6.11, 15.293], [7.634, 4.338, 19.812], [7.903, 9.059, 17.956], [9.945, 8.549, 23.373], [5.885, 3.564, 20.542], [1.891, 1.47, 23.034], [3.072, 1.428, 21.372], [2.019, 9.689, 15.506], [4.947, 5.523, 20.584], [7.161, 2.946, 14.562], [4.12, 3.247, 21.524], [8.678, 1.286, 21.524], [0.565, 10.411, 19.37], [9.592, 1.516, 19.613], [6.802, 4.621, 22.269], [6.015, 10.325, 20.35], [3.343, 8.365, 15.692], [9.757, 6.899, 21.487], [7.204, 7.612, 23.3], [5.928, 6.485, 22.348], [0.977, 6.272, 17.142], [9.871, 10.04, 21.233], [1.496, 3.421, 21.235], [1.972, 8.516, 23.188], [6.817, 1.824, 20.826], [2.25, 1.199, 14.881], [0.617, 6.791, 22.948], [1.714, 6.68, 21.25], [2.08, 1.358, 19.419], [5.414, 7.16, 19.452], [2.565, 5.049, 19.259], [1.883, 4.896, 23.258], [3.376, 2.831, 14.781], [4.727, 0.21, 16.377], [9.13, 3.152, 14.584], [8.774, 1.602, 17.82], [7.189, 0.516, 18.308], [8.711, 5.108, 21.489], [9.249, 7.414, 17.291], [3.456, 1.139, 17.953], [3.14, 2.871, 16.911], [1.209, 6.666, 19.283], [3.014, 5.041, 21.549], [0.503, 3.253, 22.929], [4.432, 6.537, 17.68], [8.373, 8.408, 21.894], [9.887, 1.288, 23.216], [4.976, 8.236, 16.707], [9.938, 5.579, 19.381], [2.07, 10.294, 17.385], [7.37, 10.202, 21.892], [3.784, 4.646, 17.789], [9.907, 5.079, 23.269], [5.231, 3.745, 18.611], [5.388, 8.256, 21.111], [7.348, 6.7, 20.832], [3.306, 7.728, 19.718], [3.933, 6.632, 22.61], [4.299, 10.389, 21.796], [0.644, 8.48, 19.14], [5.403, 9.044, 18.546], [8.263, 5.486, 18.382], [4.601, 1.135, 19.56], [8.542, 3.799, 17.331], [0.679, 10.138, 22.822], [10.261, 4.107, 16.091], [0.488, 8.375, 15.73], [0.141, 1.602, 14.408], [4.09, 4.855, 15.506], [5.321, 5.537, 14.859], [5.2, 2.349, 14.545], [6.757, 9.208, 16.148], [5.068, 5.458, 13.32], [10.348, 1.911, 16.464], [6.573, 4.744, 15.229], [7.276, 3.041, 12.645], [10.413, 7.095, 16.321]]}, "run_times": ["melt and quench of 2 cells with the learned potential PET-MAD, 64 runs (156 atoms): 1,892 to 5,159 s each on 4 vCPUs (AMD EPYC, Intel Xeon).", "r²SCAN relaxation in VASP, 128 runs (156 atoms): 728 to 9,802 s each on 16 vCPUs (AMD EPYC, Intel Xeon).", "HSE06 single point in VASP, 4 runs (156 atoms): 1,035 to 1,265 s each on 16 vCPUs (AMD EPYC, Intel Xeon)."]}